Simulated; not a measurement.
{"formula": "Li4TaN3", "space_group": "Ibca", "property": "relaxed structure and formation energy", "method": {"name": "r²SCAN", "program": "dft", "known_error": "On compounds other than oxides and halides in our tests, it missed measured formation enthalpies by 0.06 eV per atom and volumes by 1.6% on average. Its competing phases and elements may have used any of our builds. Put on one zero, their energies agreed within 0.13 meV per atom in nine of ten, but about one magnetic run in fifty ended in another state."}, "notes": ["A learned potential took the relaxation's first steps, and DFT finished it. No distortion of lower symmetry was looked for, except any that an order of spins or orbitals brings, so the crystal may be unstable against one.", "The values with spin–orbit coupling rest on a further run, with no atom moved. All the others leave it out.", "The hull is built from a list of measured and predicted phases of these elements, in the same method. Most of those were relaxed by a learned potential and then loosely by DFT, which in a few left the potential's cell as it was.", "In our tests the cohesive energies of 22 transition metals missed by 0.4 eV per atom on average, and a compound carries its elements' errors in proportion.", "A label such as Li1 counts that element's sites, in the structure's order.", "The formation energy is relative to bcc Li, bcc Ta and N₂ molecules.", "Our list of phases has no other structure of this formula, so none was compared.", "The gap in r²SCAN is typically 20 to 30% too narrow, by our tests."], "structure": {"cell": {"a": 4.886, "b": 9.678, "c": 14.094}, "sites": [["Li", "8c", 0.093, 0, 0.25], ["Li", "8e", 0, 0.25, 0.2257], ["Li", "16f", 0.0239, 0.0354, 0.0854], ["Ta", "8e", 0, 0.25, 0.419], ["N", "8d", 0.25, 0.3659, 0], ["N", "16f", 0.1819, 0.1246, 0.8364]], "relaxed_in": "r²SCAN", "before_relaxation": {"source": "a measured one from the Crystallography Open Database", "space_group": "Ibca", "cell": {"a": 4.915, "b": 9.731, "c": 14.145}, "sites": [["Li", "8c", 0.0961, 0, 0.25], ["Li", "8e", 0, 0.25, 0.2308], ["Li", "16f", 0.0211, 0.0369, 0.0847], ["Ta", "8e", 0, 0.25, 0.4192], ["N", "8d", 0.25, 0.3634, 0], ["N", "16f", 0.1807, 0.1249, 0.8372]]}}, "values": {"formation_energy_eV_per_atom": -1.053, "energy_above_hull_meV_per_atom": 0, "cohesive_energy_eV_per_atom": 4.63, "band_gap_eV": 3.12, "gap_is_direct": false, "least_direct_gap_eV": 3.28, "density_g_per_cm3": 5.0, "volume_Å3_per_atom": 10.41, "magnetic_order": "none", "formation_energy_with_spin_orbit_eV_per_atom": -1.052, "band_gap_with_spin_orbit_eV": 3.12, "least_direct_gap_with_spin_orbit_eV": 3.28, "dimensions_of_bonding": 3, "is_polar": false, "nearest_neighbours_Å": {"Ta–N": 1.9, "Li–N": 2.01}, "neighbours": {"Li1": "4 N (2 at 2.04 and 2 at 2.18 Å) [LiN₄ tetrahedron, angles 104 to 115°]", "Li2": "4 N (2 at 2.16 and 2 at 2.17 Å) [LiN₄, with angles of 88, 106, 108 and 132°]", "Li3": "4 N at 2.01 to 2.32 Å [LiN₄ tetrahedron, uneven bonds, angles 89 to 126°]", "Ta": "4 N (2 at 1.90 and 2 at 2.01 Å), 11 Li (3 at 2.72 to 2.77 and 8 at 3.12 to 3.30 Å) and 2 Ta at 3.34 Å [TaN₄ tetrahedron, angles 105 to 115°]", "N1": "2 Ta at 2.01 Å and 4 Li (2 at 2.04 and 2 at 2.32 Å)", "N2": "1 Ta at 1.90 Å and 6 Li at 2.01 to 2.18 Å"}, "shortest_distances_of_other_pairs_Å": {"Li–Li": 2.37}, "lowest_mixture_of_other_formulas": [{"formula": "Li7TaN4", "space_group": "Pa-3", "share_of_atoms": 0.75, "formation_energy_eV_per_atom": -0.936, "structure_is_from": "the Materials Project"}, {"formula": "LiTaN2", "space_group": "I4_1/amd", "share_of_atoms": 0.25, "formation_energy_eV_per_atom": -1.276, "structure_is_from": "the Materials Project"}], "energy_above_that_mixture_meV_per_atom": -32}, "measured": ["Measured at an unlisted temperature: a = 4.915 Å, b = 9.731 Å and c = 14.145 Å (Niewa et al., Zeitschrift für anorganische und allgemeine Chemie 628, 2505, 2002; COD 1535987). The relaxed volume is 1.5% smaller. In the measured cell, the relaxed fractional coordinates put every atom within 0.08 Å of its measured place.", "Measured: volume 10.57 Å³/atom (diffraction)."], "notes_on_the_results": {"notes": ["Through its 4 N, Li1 shares edges with 6 Li, and corners with 8 Li (Li–N–Li 97 to 122°) and 4 Ta. Through its 4 N, Li2 shares edges with 4 Li and 1 Ta, and corners with 12 Li (Li–N–Li 87 to 162°) and 2 Ta. Through its 4 N, Li3 shares edges with 4 Li and 1 Ta, and corners with 8 Li (Li–N–Li 87 to 162°) and 4 Ta. Through its 4 N, Ta shares edges with 3 Li, and corners with 14 Li and 2 Ta (Ta–N–Ta 112°).", "The relaxed crystal is itself among the listed phases, one from the Materials Project, and the Materials Project or the COD lists a sample in its space group.", "No moments survive from a start with parallel spins.", "The band gap is indirect, from a point near k = (0.33, 0, 0) to Γ. The least direct gap lies at a point near k = (0, 0, 0.17). Here k is in the reciprocal axes of the conventional cell."]}, "run_times": {"relaxation_and_ground_state": ["The learned potential PET-MAD, first guess at the structure, which DFT may not use (32 atoms): 10 s on 4 vCPUs (AMD EPYC).", "r²SCAN single point, 2 runs (32 atoms): 9 s (45 k-points, spin-polarised) and 10 s (135 k-points) on 16 vCPUs (AMD EPYC).", "r²SCAN single point (32 atoms, 24 k-points): 9 s on 4 vCPUs (AMD EPYC).", "r²SCAN relaxation (32 atoms, 45 k-points, 5 steps): 12 s on 16 vCPUs (AMD EPYC).", "r²SCAN single point with band energies, 2 runs (32 atoms, 45 k-points): 6 s (bands at 11 k-points) and 10 s (bands at 46 k-points) on 16 vCPUs (AMD EPYC).", "r²SCAN single point with band energies (32 atoms, 45 k-points, bands at 10 k-points): 15 s on 4 vCPUs (AMD EPYC).", "r²SCAN+SOC single point with band energies (32 atoms, 24 k-points, bands at 12 k-points): 17 s on 16 vCPUs (AMD EPYC).", "Together these used 19 vCPU-minutes."]}}